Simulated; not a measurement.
{"formula": "GeSb4Te7", "space_group": "P-3m1", "property": "dielectric response", "method": {"name": "r²SCAN perturbation theory for the field, and r²SCAN+rVV10 finite displacements for the vibrations, at 0 K", "program": "dft", "known_error": "In our tests against measurements, in r²SCAN, electronic permittivities were typically 5% off (81 crystals)."}, "notes": ["The remaining notes are on the crystal's structure and ground state.", "Without spin–orbit coupling, a narrow gap in r²SCAN+rVV10 of a compound of Sb, Te, Hg or Tl can be too wide as well as too narrow.", "With spin–orbit coupling a gap in r²SCAN+rVV10 is usually too narrow, so it needn't be nearer the real one than the gap without."], "caution": "Some of these results are doubtful; see the notes after them.", "values": {"static_permittivity": null, "electronic_permittivity": null, "ionic_permittivity": null, "refractive_index": null, "principal_refractive_indices": null, "birefringence": null, "reflectance_below_the_gap": null, "electronic_polarisability_Å3_per_formula_unit": null, "static_permittivity_tensor": null, "electronic_permittivity_tensor": null, "born_charges_e": null, "infrared_active_frequencies_cm-1": null, "permittivity_that_each_adds": null, "other_optical_frequencies_cm-1": null, "highest_polar_longitudinal_frequency_cm-1": null}, "structure": {"cell": {"a": 4.269, "c": 24.073}, "sites": [["Ge", "1a", 0, 0, 0], ["Sb", "2d", "1/3", "2/3", 0.1527], ["Sb", "2d", "1/3", "2/3", 0.4176], ["Te", "1b", 0, 0, 0.5], ["Te", "2c", 0, 0, 0.2233], ["Te", "2d", "1/3", "2/3", 0.6532], ["Te", "2d", "1/3", "2/3", 0.9306]], "relaxed_in": "r²SCAN+rVV10", "starting_structure": "a calculated one from the Materials Project"}, "ground_state": {"method": "r²SCAN+rVV10", "program": "dft", "energy_above_hull_meV_per_atom": 2, "magnetic_order": "none"}, "notes_on_the_results": {"notes": ["The numbers that follow are only as calculated, and are too unsure to count as results. The response to a field didn't converge with the k-points. The DFT code puts the error of ε∞ at 60.", "Electronic permittivity ε∞, with the ions held: 48.58 in the plane of a and b and 28.45 along c, with a mean of 41.87. Well below the gap and above the vibrations, the mean gives a refractive index of 6.471, and the birefringence is 1.636, with the lower index for a field along c.", "Born charges in e, as means over directions, with their range over an element's sites: Ge +7.29, Sb +7.32 to +7.66, Te −6.65 to −4.26.", "The static permittivity is too unsure to count as a result. A polar vibration, at 10 cm⁻¹, is too near zero to tell whether the crystal would distort, since for such a vibration a real frequency under 20 cm⁻¹ can't be told from an imaginary one. As calculated, the static permittivity would be 1600 in the plane of a and b and 37.9 along c, with a mean of 1079. The polar vibrations' mean frequency, weighted by what each adds and taken over inverse squares, is only roughly 13 cm⁻¹.", "Optical vibrations at Γ, without the longitudinal shift, run from 10 to 174 cm⁻¹, and number 33. The lowest optical vibration's kinetic energy is 48% Sb, 35% Te and 17% Ge, and the highest one's 64% Sb and 36% Te. With the field that a long polar wave brings, the polar vibrations reach 170 cm⁻¹ at most, so the highest frequency is still the 174 of one that isn't polar.", "Spin–orbit coupling closes the gap in r²SCAN+rVV10, so these values, which leave it out, may be far off."]}, "run_times": {"this_property": ["r²SCAN+rVV10 finite-difference Γ-point phonons with their ground state, 2 runs (12 atoms): 3.8 min (144 k-points) and 10 min (450 k-points) on 16 vCPUs (AMD EPYC).", "r²SCAN DFPT permittivity and Born charges with their ground state (12 atoms, 144 k-points, 432-point k-mesh for the field's response in a reduced basis): 15 min on 16 vCPUs (AMD EPYC).", "r²SCAN DFPT permittivity and Born charges with their ground state (12 atoms, 450 k-points, 768-point k-mesh for the field's response in a reduced basis): 17 min on 32 vCPUs (Intel Xeon).", "Together these used 17 vCPU-hours."]}}